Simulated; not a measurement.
{"formula": "Ti4BiN", "space_group": "Cmcm", "property": "relaxed structure and formation energy", "method": {"name": "r²SCAN", "program": "our DFT code", "known_error": "On compounds other than oxides and halides in our tests, it missed measured formation enthalpies by 0.06 eV per atom and volumes by 1.6% on average. Its competing phases and elements may have used any of our builds. Put on one zero, their energies agreed within 0.13 meV per atom in nine of ten, but about one magnetic run in fifty ended in another state."}, "notes": ["The values with spin–orbit coupling rest on a further run, with no atom moved and the spins started along c. All the others leave it out. In our tests on six compounds, our DFT code and VASP differed by 0.01 eV per atom on average in the coupling's effect on the formation energy.", "The hull is built from a list of measured and predicted phases of these elements, in the same method. Most of those were relaxed by a learned potential and then loosely by DFT, which in a few left the potential's cell as it was.", "In our tests the cohesive energies of 22 transition metals missed by 0.4 eV per atom on average, and a compound carries its elements' errors in proportion.", "Without spin–orbit coupling, which lowers free atoms of Tl, Pb, Bi and Po, the cohesive energy is too high.", "The states at the Fermi level are averaged over about 0.1 eV.", "A label such as Ti1 counts that element's sites, in the structure's order.", "The formation energy is relative to ω-Ti (lower in r²SCAN than its usual form), rhombohedral Bi and N₂ molecules.", "Our list of phases has no other structure of this formula, so none was compared.", "r²SCAN can give a metal moments that are too large, or that the real one lacks, and can choose the wrong order."], "caution": "Some of these results are doubtful; see the notes after them.", "structure": {"cell": {"a": 4.055, "b": 16.241, "c": 6.06}, "sites": [["Ti", "4c", 0, 0.0043, 0.25], ["Ti", "4c", 0, 0.1901, 0.25], ["Ti", "8f", 0, 0.4125, 0.507], ["Bi", "4c", 0, 0.8171, 0.25], ["N", "4c", 0, 0.4983, 0.25]], "relaxed_in": "r²SCAN", "before_relaxation": {"source": "a calculated one from the Alexandria database", "space_group": "Cmcm", "cell": {"a": 4.226, "b": 15.672, "c": 6.023}, "sites": [["Ti", "4c", 0, 0.005, 0.25], ["Ti", "4c", 0, 0.1861, 0.25], ["Ti", "8f", 0, 0.411, 0.5061], ["Bi", "4c", 0, 0.8121, 0.25], ["N", "4c", 0, 0.498, 0.25]]}}, "values": {"formation_energy_eV_per_atom": -0.757, "energy_above_hull_meV_per_atom": 96, "cohesive_energy_eV_per_atom": 5.06, "band_gap_eV": 0.0, "states_at_fermi_level_per_eV_per_atom": 0.38, "unenhanced_sommerfeld_coefficient_mJ_per_K2_per_mol_of_atoms": 0.9, "density_g_per_cm3": 6.9, "volume_Å3_per_atom": 16.63, "magnetic_order": "antiferromagnetic", "kind_of_order_is_decided_in_this_method": true, "net_moment_μB_per_formula_unit": 0.0, "formation_energy_with_spin_orbit_eV_per_atom": -0.742, "band_gap_with_spin_orbit_eV": 0.0, "states_at_fermi_level_with_spin_orbit_per_eV_per_atom": 0.39, "dimensions_of_bonding": 3, "is_polar": false, "nearest_neighbours_Å": {"Ti–N": 2.03, "Ti–Bi": 2.89}, "neighbours": {"Ti1": "2 N at 2.03 Å (174° apart), 11 Ti at 2.85 to 3.03 Å and 1 Bi at 3.04 Å", "Ti2": "4 Bi (2 at 2.89 and 2 at 3.03 Å) and 5 Ti (4 at 3.01 and 1 at 3.02 Å)", "Ti3": "2 N at 2.07 and 2.09 Å (94° apart), 9 Ti at 2.84 to 3.11 Å and 2 Bi at 2.99 Å", "Bi": "9 Ti at 2.89 to 3.04 Å", "N": "6 Ti (2 at 2.03, 2 at 2.07 and 2 at 2.09 Å) [NTi₆ octahedron, angles 86 to 96°]"}, "lowest_mixture_of_other_formulas": [{"formula": "Ti2Bi", "space_group": "I4/mmm", "share_of_atoms": 0.5, "formation_energy_eV_per_atom": -0.248, "structure_is_from": "the Materials Project"}, {"formula": "Ti2N", "space_group": "P4_2/mnm", "share_of_atoms": 0.5, "formation_energy_eV_per_atom": -1.458, "structure_is_from": "the Materials Project"}], "energy_above_that_mixture_meV_per_atom": 96}, "notes_on_the_results": {"notes": ["DFT reaches this structure both by itself and after a learned potential has taken the relaxation's first steps. No distortion of lower symmetry was looked for, except any that an order of spins or orbitals brings, so the crystal may be unstable against one.", "Against the structure on which the magnetic orders were first compared, the lowest one's relaxation strains the crystal by up to 2.7% and shifts atoms by up to 0.09 Å."]}, "run_times": {"relaxation_and_ground_state": ["The learned potential PET-MAD, first guess at the structure, which DFT may not use (12 atoms): 13 s on 4 vCPUs (AMD EPYC).", "Our DFT code, r²SCAN single point, 15 runs (12 atoms): from 13 s (162 k-points, light settings) to 37 s (162 k-points, spin-polarised, light settings) on 4 vCPUs, summing to 5.7 min.", "Our DFT code, r²SCAN single point, 17 runs (spin-polarised): from 13 s (24 atoms, 100 k-points, light settings) to 80 s (24 atoms, 96 k-points, light settings) on 16 vCPUs, summing to 8.1 min.", "Our DFT code, r²SCAN relaxation, 9 runs: from 8 s (12 atoms, 200 k-points, 2 steps) to 77 s (12 atoms, 450 k-points, spin-polarised, 11 steps) on 16 vCPUs (AMD EPYC), summing to 5.4 min.", "Our DFT code, r²SCAN single point with band energies (12 atoms, 450 k-points, bands at 228 k-points, spin-polarised): 53 s on 16 vCPUs (AMD EPYC).", "Our DFT code, r²SCAN single point with density of states (12 atoms, 135 k-points, 1,080-point k-mesh for the density of states, spin-polarised): 25 s on 16 vCPUs (AMD EPYC).", "Our DFT code, r²SCAN+SOC single point with density of states (12 atoms, 135 k-points, 1,080-point k-mesh for the density of states): 82 s on 16 vCPUs (AMD EPYC).", "Together these used 4.7 vCPU-hours."]}}